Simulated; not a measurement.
{"formula": "PdGeS3", "space_group": "C2/m", "property": "Seebeck coefficient against doping and temperature", "of": {"carriers": "electrons"}, "method": {"name": "Boltzmann equation at a constant relaxation time, on HSE06's bands with spin–orbit coupling", "program": "The DFT code and BoltzTraP2 26.3.1", "known_error": "In our only tests with gaps over 1 eV in r²SCAN, on three oxides and TiCoSb, whose gaps reach 2.2 eV, it fell short of all 14 measured coefficients, typically by a third. Our tests had bands that were fitted to HSE06's levels at fewer k-points. Our checks add no k-points between the lines that a note describes, so a value can occasionally be off by several times what they show, above all where many bands cross near an edge, as in a supercell."}, "notes": ["Each mass is that of one parabolic band with as many electrons and the same conductivity or Seebeck coefficient.", "The values without an axis are for grains of all orientations side by side. In so low a symmetry the axes are the conductivity's principal ones, which are found anew at each doping and temperature.", "While one sign of carrier conducts, the coefficient depends on how the relaxation time changes with energy, and not on its length. The second set of values has scattering in proportion to the density of states, which in doped crystals missed measurements by more, nearly always falling short, and sometimes had the wrong sign.", "Doping only moves the Fermi level in the static crystal's bands, which is crude at 10²¹ per cm³. Phonon drag and polarons are left out, and whether the crystal can be so doped or so heated isn't calculated.", "The remaining notes are on the crystal's structure and ground state.", "The gap in r²SCAN+rVV10 is typically 20 to 30% too narrow, by our tests."], "values": {"net_doping_per_cm3": [1e+18, 1e+19, 1e+20, 1e+21], "seebeck_coefficient_microvolt_per_K": {"300 K": [-497, -302, -132, -50], "600 K": [-608, -411, -226, -98], "900 K": [-682, -484, -292, -135]}, "seebeck_coefficient_with_scattering_by_density_of_states_microvolt_per_K": {"300 K": [-439, -245, -77, -2], "600 K": [-529, -332, -145, -19], "900 K": [-590, -392, -200, -47]}, "seebeck_coefficient_by_axis_microvolt_per_K": {"best conducting": {"300 K": [-501, -306, -137, -59], "600 K": [-621, -424, -239, -112], "900 K": [-699, -501, -310, -150]}, "second": {"300 K": [-493, -298, -126, -33], "600 K": [-592, -395, -208, -70], "900 K": [-654, -456, -263, -100]}, "third": {"300 K": [-487, -292, null, null], "600 K": [null, null, null, null], "900 K": [null, null, null, null]}}, "conductivity_over_relaxation_time_1e18_per_ohm_m_s": {"300 K": [0.054, 0.53, 5.0, 34], "600 K": [0.045, 0.45, 4.3, 32], "900 K": [0.037, 0.37, 3.6, 28]}, "conductivity_over_relaxation_time_by_axis_1e18_per_ohm_m_s": {"best conducting": {"300 K": [0.084, 0.84, 8.0, 65], "600 K": [0.076, 0.76, 7.3, 62], "900 K": [0.067, 0.67, 6.5, 57]}, "second": {"300 K": [0.065, 0.64, 5.8, 31], "600 K": [0.051, 0.51, 4.7, 28], "900 K": [0.038, 0.38, 3.6, 24]}, "third": {"300 K": [0.012, 0.12, 1.1, null], "600 K": [null, null, null, null], "900 K": [null, null, null, null]}}, "fermi_level_above_the_conduction_band_bottom_eV": {"300 K": [-0.08, -0.02, 0.06, 0.24], "600 K": [-0.23, -0.11, 0.02, 0.22], "900 K": [-0.41, -0.23, -0.05, 0.19]}, "conductivity_mass_in_electron_masses": {"300 K": [0.52, 0.53, 0.57, 0.83], "600 K": [0.62, 0.62, 0.66, 0.89], "900 K": [0.76, 0.76, 0.79, 0.99]}, "seebeck_mass_in_electron_masses": {"300 K": [1.0, 1.0, 1.1, 1.7], "600 K": [1.2, 1.2, 1.3, 1.8], "900 K": [1.4, 1.4, 1.5, 1.8]}, "highest_power_factor_over_relaxation_time_1e10_W_per_m_K2_s": {"300 K": null, "600 K": 30, "900 K": 52}, "doping_at_that_power_factor_per_cm3": {"300 K": null, "600 K": 1e+21, "900 K": 9e+20}, "seebeck_coefficient_at_that_power_factor_microvolt_per_K": {"300 K": null, "600 K": -99, "900 K": -139}, "with_a_coefficient_of_at_least_100_microvolt_per_K": {"highest_power_factor_over_relaxation_time_1e10_W_per_m_K2_s": {"600 K": 30}, "doping_at_that_power_factor_per_cm3": {"600 K": 9e+20}, "seebeck_coefficient_at_that_power_factor_microvolt_per_K": {"600 K": -101}}, "gap_of_these_bands_eV": 2.22}, "structure": {"cell": {"a": 14.185, "b": 3.462, "c": 9.102, "beta": 106.76}, "sites": [["Pd", "4i", 0.1137, 0, 0.4724], ["Ge", "4i", 0.4145, 0, 0.1917], ["S", "4i", 0.1289, 0, 0.9679], ["S", "4i", 0.3227, 0, 0.3543], ["S", "4i", 0.4221, 0, 0.7073]], "relaxed_in": "r²SCAN+rVV10", "starting_structure": "a calculated one from the Materials Project"}, "ground_state": {"method": "r²SCAN+rVV10", "program": "dft", "energy_above_hull_meV_per_atom": 0, "magnetic_order": "none"}, "notes_on_the_results": {"notes": ["HSE06's levels were calculated at every k-point. A rough fit to them, from r²SCAN's bands, served only to choose the first of those k-points.", "The bands have a gap of 2.22 eV, against a gap of 1.35 eV in r²SCAN with spin–orbit coupling.", "Within 0.3 eV of their bottom, the conduction bands have minima at a point near k = (0, 0.22, 0.5) (2 valleys) and at a point near k = (0.48, 0.24, −0.54) (4 valleys, 0.29 eV higher). Here k is in the reciprocal axes of the conventional cell. Valleys with a barrier of under 15 meV between them count as one. Where two bands cross, the interpolation can make the crossing look like a valley.", "The sums count the calculated bands' states within 1.2 eV of the band edges, with BoltzTraP2's limit on the Fermi function's argument (fd._FD_XMAX) set to 60. For the second set, our script finds the mean squared velocity at each energy in bins of 0.005 meV, on up to eight randomly shifted k-meshes.", "BoltzTraP2 interpolated the bands from 3,767 k-points that symmetry leaves distinct, and misses further points near the edges by about 1 meV. The crystal's lattice planes lie up to 8.7 Å apart, so each k-point near a band edge was put on a line of 16 across the zone, at right angles to those planes. As a check, the sums were repeated with lines of half as many, and with a Fourier series that is smoother from one line to the next, each time with other random shifts. That changes the given tables of Seebeck coefficients and conductivities by 5% or less, with a coefficient's size taken as at least 86 μV/K and at most 500. Any that it changes by over 5%, or doesn't give, is null, as is an axis's coefficient wherever its conductivity is. So is any mass or power factor that rests on one, or itself changes by over 10%, or whose best doping isn't settled.", "The highest power factor is sought among the dopings of 10¹⁷ to 10²¹ per cm³ that give the coefficient the carriers' own sign, and leave the Fermi level within 0.5 eV of the gap. At 600 K its coefficient is under 100 μV/K in size, so the carriers' own conduction of heat would leave a poor thermoelectric."]}, "run_times": {"this_property": ["r²SCAN single point, 2 runs (10 atoms): 12 s (60 k-points) and 22 s (225 k-points) on 4 vCPUs (AMD EPYC).", "r²SCAN single point with band energies (10 atoms, 60 k-points, bands at 104 k-points): 7 s on 16 vCPUs (AMD EPYC).", "r²SCAN single point with band energies, 2 runs (10 atoms, 60 k-points): 12 s (bands at 56 k-points) and 12 s (bands at 52 k-points) on 4 vCPUs (AMD EPYC).", "r²SCAN+SOC single point with band energies, 7 runs (10 atoms, 60 k-points): from 10 s (bands at 9 k-points) to 25 s (bands at 94 k-points) on 16 vCPUs (AMD EPYC), summing to 2.1 min.", "Gaussian-process model of a hybrid's correction to the bands, 4 runs: 2 s each on 4 vCPUs (Intel Xeon), summing to 8 s.", "HSE06+SOC single point with band energies, 3 runs (10 atoms, 25 k-points, light settings): from 72 s (bands at 12 k-points) to 85 s (bands at 18 k-points) on 16 vCPUs (AMD EPYC), summing to 4.0 min.", "HSE06+SOC single point with band energies, 26 runs (10 atoms, 25 k-points, light settings): from 10 min (bands at 123 k-points) to 60 min (bands at 149 k-points) on 16 vCPUs (Intel Xeon), summing to 11 h.", "BoltzTraP2, band interpolation and Boltzmann transport, 3 runs (10 atoms, 10 bands): from 36 s (1,891 irreducible k-points) to 2.2 min (3,767 irreducible k-points) on 4 vCPUs (Intel Xeon), summing to 4.5 min.", "BoltzTraP2, band interpolation and search for valleys (10 atoms, 10 bands, 316 irreducible k-points): 6 s on 4 vCPUs (Intel Xeon).", "Together these used 177 vCPU-hours."]}}